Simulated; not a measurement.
{"series": "Slip in fcc Ni", "what_changes": "the fault or slip", "about": "These values are gathered from the members' own records, and the series may have further members that aren't given here. A pair of members is compared in the methods that have both. The methods disagree on it if two put it in opposite orders, each by more than any stated margin, and it's otherwise too close to tell if one is within that margin. Signs are counted likewise. A percentage is null where the mean size is within the margin. Agreement between methods doesn't show that they're right.", "quantities": [{"quantity": "the highest energy on the straight path, in mJ/m²", "methods_and_checks": ["The energy of slip hasn't been checked against measurements."], "members": [{"member": "slip by 1/2[1 -1 0] on (1 1 0)"}, {"member": "slip by 1/2[1 -1 0] on (1 1 1)"}, {"member": "slip by 1/2[1 1 0] on (0 0 1)"}, {"member": "slip by 1/6[1 1 -2] on (1 1 1)"}, {"member": "slip by 1/6[1 1 -2] on (1 1 1), beside an intrinsic fault, as in twinning"}]}]}